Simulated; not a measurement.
{"formula": "Hf4TaRu5", "space_group": "P4/mmm", "property": "orbital make-up of the electronic states", "method": {"name": "r²SCAN, with Löwdin's projections of the states", "program": "our DFT code", "known_error": "In our tests on 61 crystals, our DFT code and VASP agreed within 0.05 eV on a centre and 1 point on a share nine times in ten, but another choice of orbitals often changes a share by 10 to 60% of itself, and typically moves a centre by 0.1 eV, or by 0.3 for an early metal's d and 0.7 for a metal's p."}, "notes": ["Our DFT code projects the states on free atoms' orbitals, made orthogonal by Löwdin's method, and our own script averages over energy, so counts and shares are approximate.", "A shell's centre is the mean energy of the middle 80% of its filled states, over all its element's atoms, and its marks are the means around their 10% and 90% points. Its count includes its share of the bonds, so a formally empty shell has one too.", "Energies are from the Fermi level, and states are counted down to −12 eV, or −17 for Hf 5d and Ta 5d. A shell may have gaps between its marks, so its centre is a mean and needn't be a level. Weight in a distant band can pull a mark far out, and the centre too.", "Densities of states are of both spins, and are converged to about 5%, except beside narrow peaks and in dips. Those at the Fermi level are averaged over about 0.1 eV, so beside a steep edge they take in its tail.", "The rest of the states lies in shells that aren't named, such as most elements' outer s, or in no orbital, as between the atoms. Most metals' empty p shells aren't projected on, so their neighbours' counts and shares take in part of that weight.", "These states are calculated without spin–orbit coupling, which would split Hf 5d and Ta 5d."], "structure": {"cell": {"a": 3.214, "c": 16.064}, "sites": [["Hf", "2g", 0, 0, 0.1986], ["Hf", "2g", 0, 0, 0.3994], ["Ta", "1a", 0, 0, 0], ["Ru", "1d", 0.5, 0.5, 0.5], ["Ru", "2h", 0.5, 0.5, 0.0956], ["Ru", "2h", 0.5, 0.5, 0.2979]], "relaxed_in": "r²SCAN", "starting_structure": "a calculated one from the Alexandria database"}, "values": {"filled_shells": {"Hf 5d": {"electrons_per_atom": 2.9, "centre_eV": -3.35, "lower_mark_eV": -5.1, "upper_mark_eV": -1.4}, "Ta 5d": {"electrons_per_atom": 3.7, "centre_eV": -3.76, "lower_mark_eV": -5.6, "upper_mark_eV": -1.3}, "Ru 4d": {"electrons_per_atom": 7.3, "centre_eV": -3.27, "lower_mark_eV": -5.0, "upper_mark_eV": -1.9}}, "states_at_the_fermi_level_per_eV_per_atom": 0.38, "mean_states_per_eV_per_atom_in_ranges_from_the_fermi_level": {"−1.5 to 0 eV": 0.26, "−0.3 to 0 eV": 0.26, "0 to 0.3 eV": 0.6, "0 to 1.5 eV": 1.07}, "shares_at_the_fermi_level_percent": {"Ru 4d": 56, "Hf 5d": 19, "Ta 5d": 17, "the rest": 8}, "states_at_the_fermi_level_per_eV_per_atom_of_its_element": {"Hf 5d": 0.18, "Ta 5d": 0.64, "Ru 4d": 0.42}}, "ground_state": {"method": "r²SCAN", "program": "our DFT code", "energy_above_hull_meV_per_atom": 17, "magnetic_order": "none"}, "notes_on_the_results": {"notes": ["Within 1.5 eV of the Fermi level the density of states, per eV and atom and averaged over about 0.1 eV, is highest (1.31) at +0.75 eV. Within 1.5 eV of the Fermi level it is lowest (0.19) at −0.40 eV."]}, "run_times": {"this_property": ["Our DFT code, r²SCAN single point with density of states (10 atoms, 363 k-points, 1,600-point k-mesh for the density of states): 23 s on 16 vCPUs (AMD EPYC)."]}}